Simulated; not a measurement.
{"formula": "ZrC", "space_group": "Fm-3m", "property": "a structure, formation energy and energy above competing phases from up to four learned potentials", "method": {"name": "a look by learned potentials, starting from the crystal as relaxed in r²SCAN", "program": "UPET 0.3.1; MACE 0.3.16; ASE 3.30", "run_in": "the learned potential PET-MAD", "as_run": ["Learned potentials relaxed the crystal again, with its symmetry kept, so the structure and all values here come from their relaxations and not from DFT's. They give no moments and no gap. This is PET-MAD's structure."], "in_general": "Up to four learned potentials, and not DFT, relax the crystal, its elements and its likeliest competing phases: PET-MAD 1.6 and PET-OMATPES, which learned r²SCAN, and PET-OMat and MACE-MPA-0, which learned PBE. The first that suits it gives the values. None has dispersion or tells magnetic orders apart. For nine in ten dense, nonmagnetic crystals, volume was within 1% of r²SCAN's, and energy above competing phases within 25 meV per atom. ASE relaxes each structure, and our own scripts compare their energies. A gas is taken as a solid, with a fixed correction to r²SCAN's gas in the potentials that learned that functional."}, "notes": ["potential | learned from | space group | volume (Å³ per atom) | formation energy (eV per atom) | height above the lowest mixture (meV per atom)", "Fixed settings of the potentials' relaxations of a crystal and its competing phases, unless a run says otherwise: BFGS moves the atoms and the cell together, in steps of up to 0.15 Å, until the forces are under 0.003 eV/Å or ten energies in a row lie within 0.04 meV per atom. It stops after 300 steps, or fewer in a cell of over 20 atoms, and has then settled only if its energy moved by under 2 meV per atom in the last fifth of those steps."], "structure": {"cell": {"a": 4.711}, "sites": [["Zr", "4a", 0, 0, 0], ["C", "4b", 0.5, 0.5, 0.5]], "relaxed_in": "r²SCAN", "starting_structure": "a measured one from the Crystallography Open Database"}, "values": {"volume_in_a_learned_potential_at_its_own_relaxed_structure_in_Å³_per_atom": 13.18, "formation_energy_in_a_learned_potential_at_its_own_relaxed_structures_in_eV_per_atom": -1.005, "energy_above_competing_phases_in_a_learned_potential_at_its_own_relaxed_structures_in_meV_per_atom": -49}, "notes_on_the_results": {"notes": ["Learned potentials relaxed the crystal again, with its symmetry kept, so the structure and all values here come from their relaxations and not from DFT's. They give no moments and no gap. This is PET-MAD's structure.", "Relaxed ZrC: space group Fm-3m, 2 atoms in the primitive cell, 13.18 Å³ per atom, 6.51 g/cm³", "{\"group\": \"Fm-3m\", \"cell\": {\"a\": 4.724}, \"sites\": [[\"Zr\", \"4a\", 0, 0, 0], [\"C\", \"4b\", 0.5, 0.5, 0.5]]}", "Neighbours: Zr has 6 C at 2.36 Å and 12 Zr at 3.34 Å [ZrC₆ octahedron]. C has 6 Zr at 2.36 Å.", "PET-MAD | r²SCAN | Fm-3m | 13.18 | −1.005 | −49", "PET-OMATPES | r²SCAN | Fm-3m | 13.09 | −1.016 | −59", "PET-OMat | PBE | Fm-3m | 13.06 | −0.863 | −53", "MACE-MPA-0 | PBE | Fm-3m | 13.22 | −0.808 | −39", "Each potential's energies are on its own scale. It relaxed the elements too, and the listed phase that was likeliest to compete: one compound of another formula. In PET-MAD the energy above these competing phases is −49 meV per atom, which is the height above the mixture.", "In each potential, the lowest mixture is 95% Zr₁₀C₉ (from the Materials Project, space group C2/c) and 5% elemental C (space group P6_3/mmc), by atoms.", "Relaxing the crystal took 2 steps in PET-MAD, 2 steps in PET-OMATPES (from PET-MAD's result), 2 steps in PET-OMat and 2 steps in MACE-MPA-0."]}, "run_times": {"this_calculation": ["The learned potentials MACE-MPA-0, PET-MAD, PET-OMat and PET-OMATPES, relaxation in each, 6 runs: from 13 s (2 atoms) to 34 s (38 atoms) on 4 vCPUs (AMD EPYC), summing to 2.2 min."]}}